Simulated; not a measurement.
{"formula": "YSc4Al2", "space_group": "R-3m", "property": "optical response and colour of a metal", "method": {"name": "r²SCAN", "program": "dft", "known_error": "In our tests on 21 metals, its reflectance near 633 nm missed the measured one by 4 percentage points in the median, but by 19 to 28 in copper, TiN and AuAl₂, and in an earlier test by 38 in VN."}, "notes": ["The spectrum is that of independent particles, without local fields or spin–orbit coupling. The free electrons' damping isn't calculated, but taken as 0.1 eV. The transitions between bands are smeared by 0.1 eV, and their lifetimes, which would smooth peaks and dips, are left out.", "A reflectance is a flat surface's at normal incidence, and the colour is that of its mirror reflection in daylight. They and ε are means over polarisations. The film is free-standing and has that mean ε, and the sunlight is AM1.5G. The sphere is far smaller than the wavelength, and a value for a range is a mean over photon energy. The dip is the lowest clear local minimum from 390 to 750 nm, and its place is only rough.", "The lowest plasmon is taken as the first energy at which ε₁ rises through zero with an ε₂ under 2, or under 5 if that zero is sharp. The strongest peak of energy loss can lie far higher. Over 8 eV ε₁ often grazes zero, so the plasmon can be many eV wide, and another zero could have counted. Its energy hasn't been tested against measurement."], "values": {"unscreened_plasma_energy_of_free_electrons_eV": 1.86, "least_unscreened_plasma_energy_over_polarisations_eV": 1.45, "polarisation_of_plasmon_and_onset": "across c", "lowest_plasmon_eV": 13.52, "interband_onset_eV": null, "reflectance_percent": {"450 nm": 52, "550 nm": 55, "633 nm": 51, "650 nm": 50}, "permittivity_at_633_nm": {"ε1": 4.4, "ε2": 21}, "dip_in_reflectance": {"wavelength_nm": 690, "reflectance_percent": 49}, "interband_ε2": {"0.5 eV": 60, "0.75 eV": 38, "1 eV": 33, "1.25 eV": 27, "1.5 eV": 21, "2 eV": 21, "3 eV": 12, "5 eV": 6.0}, "colour_CIELAB": {"L*": 79, "a*": -2, "b*": 2, "C*": 3}, "sunlight_absorbed_by_an_opaque_piece_percent": 45, "daylight_through_a_10_nm_film_percent": 23, "width_of_hyperbolic_range_eV": 0.0, "absorption_of_a_small_sphere_in_water_um2_per_um3": {"400 to 700 nm": 16, "700 to 1350 nm": 5.9}, "mean_interband_ε2_from_800_to_2500_nm": 34}, "structure": {"cell": {"a": 5.004, "c": 22.028}, "sites": [["Y", "3a", 0, 0, 0], ["Sc", "6c", 0, 0, 0.1537], ["Sc", "6c", 0, 0, 0.4239], ["Al", "6c", 0, 0, 0.2813]], "relaxed_in": "r²SCAN", "starting_structure": "a calculated one from the Alexandria database"}, "ground_state": {"method": "r²SCAN", "program": "dft", "energy_above_hull_meV_per_atom": 49, "magnetic_order": "none"}, "notes_on_the_results": {"notes": ["The free electrons' plasma energy is 1.86 eV (2.0 across c and 1.4 along c). The plasmon is given for light polarised across c, where the crystal conducts best. That polarisation's ε₁ first rises through zero at 0.13 eV, but with an ε₂ of 247 that is too damped to count as a plasmon. The lowest zero that is sharp, or has little loss, is the plasmon at 13.52 eV.", "Up to 8 eV, the mean ε₂ of the transitions between bands has a local peak of 5.3 at 6.8 eV. For light polarised across c, the ε₂ of the transitions between bands is already over 1 at 0.3 eV, the lowest energy that is looked at, so no onset is given. A clear window, in which it stays under 1 just above the plasmon, is looked for only where the plasmon lies under 5 eV.", "The absorption of a small sphere of it in water has no strong, clear peak between 0.5 and 5 eV, but rises to 86 μm² per μm³ by 5 eV. The sphere's plasmon needs ε₁ near −3.5 and a small ε₂.", "From 1.09 eV to 1.52 eV, ε₁ is negative for one polarisation and positive for another, and that is the widest of several such stretches. But to count as hyperbolic it has to be larger in size than ε₂ in both, and no such range is 0.05 eV wide. Within that stretch it comes nearest at 1.22 eV, where ε is −3.1 + 27i across c and 3.8 + 31i along c."]}, "run_times": {"this_property": ["r²SCAN single point with independent-particle optics (7 atoms, 392 k-points, 103 bands, k·p interpolation between the k-points): 43 s on 4 vCPUs (AMD EPYC)."]}}